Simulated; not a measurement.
{"formula": "ScZnSn2", "space_group": "P4/mmm", "property": "plasma frequency and Fermi velocity", "method": {"name": "r²SCAN", "program": "The DFT code and BoltzTraP2 26.3.1", "known_error": "In our tests on 28 metals, its plasma frequencies missed the measured ones by 13% in the median and were mostly too high, most of all in the magnets Fe and FeSn, at 1.7 and 2.6 times the measured."}, "notes": ["BoltzTraP2 interpolated the bands from 1452 irreducible k-points. The sums over the Fermi surface are at 300 K, without spin–orbit coupling. The plasma frequency is Drude's, unscreened. All electrons are taken to have one mean free path λ, which isn't calculated. Correlations that make electrons heavier are left out.", "The remaining notes are on the crystal's structure and ground state.", "r²SCAN puts grey tin, the reference for Sn, about 0.1 eV per atom too far below white tin, the metal (against the real difference in Mehl et al., arXiv:2010.07168). So a metal's formation energy can be about 0.1 eV too high for each Sn atom, as our fit to measured intermetallics also finds, with a wide scatter. That changes its energy above the hull only where elemental Sn is a competing phase."], "structure": {"cell": {"a": 4.51, "c": 4.168}, "sites": [["Sc", "1a", 0, 0, 0], ["Zn", "1c", 0.5, 0.5, 0], ["Sn", "2e", 0, 0.5, 0.5]], "relaxed_in": "r²SCAN", "starting_structure": "a calculated one from the Alexandria database"}, "values": {"plasma_frequency_eV": 6.74, "rms_fermi_velocity_1e5_m_per_s": 9.12, "resistivity_times_mean_free_path_1e-16_ohm_m2": 10.7, "lowest_plasma_frequency_eV": 5.93, "highest_plasma_frequency_eV": 7.11, "resistivity_times_mean_free_path_along_best_axis_1e-16_ohm_m2": 9.74, "resistivity_times_mean_free_path_along_worst_axis_1e-16_ohm_m2": 13.5}, "ground_state": {"method": "r²SCAN", "program": "dft", "energy_above_hull_meV_per_atom": 94, "magnetic_order": "none"}, "notes_on_the_results": {"notes": ["The plasma frequency is 7.11 eV in the ab plane and 5.93 along c, with a root mean square of 6.74. On their own k-mesh, these sums have 0.44 states per eV and atom at the Fermi level.", "The resistivity times λ is 9.74 × 10⁻¹⁶ Ω m² in the ab plane and 13.5 along c, with a harmonic mean of 10.7.", "The remaining notes are on the crystal's structure and ground state.", "Another structure of this formula, one built by analogy in space group P4/nmm, lies 67 meV per atom below the crystal."]}, "run_times": {"this_property": ["r²SCAN single point with band energies, 6 runs (4 atoms, 500 k-points): from 9 s (bands at 96 k-points) to 15 s (bands at 320 k-points) on 4 vCPUs (AMD EPYC), summing to 75 s.", "r²SCAN single point with band energies (4 atoms, 500 k-points, bands at 1,452 k-points): 11 s on 16 vCPUs (AMD EPYC).", "BoltzTraP2, band interpolation and Boltzmann transport, 4 runs (4 atoms, 3 bands): from 10 s (96 irreducible k-points) to 24 s (1,452 irreducible k-points) on 4 vCPUs (AMD EPYC), summing to 55 s.", "Together these used 12 vCPU-minutes."]}}